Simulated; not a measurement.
{"material": "amorphous SiO₂/largely crystalline HfO₂ with an oxide layer of 75% Zr and 25% Nd", "family": "dipole layers between amorphous silica and largely crystalline hafnia", "design": {"dopant": "Zr", "codopant": "Nd", "share": 25}, "added_cations_1e14_per_cm2": {"Nd": 1.81, "Zr": 5.44}, "method": "Learned potentials made this structure. NEP89 quenched the two films, and PET-MAD relaxed them, and then, with every mass set to 25 u, melted the middle of the stack at 5000 K, held it at 3200 K for 4.5 ps, cooled it to 1400 K in 9 ps and then to 100 K, and relaxed it. r²SCAN in our DFT code at 500 eV (PAW, Γ point, dipole correction) then relaxed it for up to 12 steps, towards 0.12 eV/Å. Atoms tagged 0 stayed where the potentials put them, and those tagged 2 moved as one body. The undoped stacks' and crystalline oxides' values were calculated beforehand in our DFT code, with the same PAW files. A threshold shift is the vacuum step of a blank, which is the same stack with a layer of HfO₂, less this stack's. The learned potential is poor for open 4f shells, so it melted La in place of Nd, and only the DFT relaxation tells the two apart. There Nd is trivalent, with its 4f electrons held in the core, so their levels are left out of the gap.", "check_against_measurements": "This method missed its check: for six elements, differences between mean shifts were 0.32 V off, where 0.25 was allowed and predicting no change gives 0.44. That supports a large change's direction, and not its size. The other quantities are unchecked. No measured shift was compared for Nd. No measured shift was compared for Zr.", "limits": "There is no silicon channel, gate metal or fixed charge, and the layer was put at the interface by hand. The potentials have no explicit long-range electrostatics. PET-MAD's energies favour large dipoles more than r²SCAN's do, so it probably exaggerates differences between layers. The slab's free faces can set its gap. The melt's height is fixed by an assumed volume for each oxide, which the added thickness mostly repeats.", "note": "This is one small glass. Its step scatters from glass to glass by 0.6 to 1.2 V, depending on the layer, so only the mean of many is a prediction. A state's shares are as our DFT code divides it among the atoms, and another division would give other shares.", "caution": "Some of these results are doubtful; see the notes after them.", "zero_of_the_shifts": "The blank only adds HfO₂ to HfO₂, which should shift nothing, yet its vacuum step lies 0.26 ± 0.05 V from that of the stack with no layer, for an unknown cause. So the zero of these shifts is unsure by about that much, and those from the blank were mostly more negative than the measured ones. This layer's mean shift is negative from the blank and positive from the stack with no layer, so the calculation doesn't show which way it moves a threshold.", "threshold_shift_of_all_cells_V": {"mean": -0.208, "standard_error": 0.073, "cells": 128, "mean_from_the_stack_with_no_layer": 0.056}, "r2SCAN": {"vacuum_step_hafnia_less_silica_eV": -1.272, "slab_gap_eV": 3.375, "highest_filled_state_shares": {"Si": 0.03, "O": 0.96, "Hf": 0.0, "Zr": 0.0, "Nd": 0.01}, "lowest_empty_state_shares": {"Si": 0.01, "O": 0.35, "Hf": 0.06, "Zr": 0.54, "Nd": 0.05}, "threshold_shift_V": -0.561, "largest_force_left_eV_per_angstrom": 0.079, "dopants": {"Nd": {"effective_coordination_number": 5.28, "oxygen_bond_angstrom": 2.397, "share_of_its_oxygens_on_Si": 0.54, "share_of_its_oxygens_on_Hf": 0.54}, "Zr": {"effective_coordination_number": 5.48, "oxygen_bond_angstrom": 2.096, "share_of_its_oxygens_on_Si": 0.31, "share_of_its_oxygens_on_Hf": 0.73}}, "Si_O_Si_bridges": 42, "oxygens_on_one_Si": 12, "O_O_bonds": 0}, "structure_from_the_learned_potentials": {"cell_angstrom": [10.5, 10.5, 29.0], "elements": "Si O O O O Si O Si O O O O O O O O Si O O O O Si Si O Si Si Si Si O O O O O O O O O Si O O O Si Si O O O Si O Si Si Si Si O O Si O O O O O O O Si Si O O Si Si O Si O O Hf O O O Hf O O Hf O Hf Hf Hf O O O Hf Hf Hf O O O O O O O O O O O Hf O Hf Hf O O O Hf Hf O Hf O Hf O O O O O Hf Hf O O O O O Hf O O O O Hf Hf O Hf O O O O O O O Hf Hf O O O O O Zr Nd Zr O O Zr O Zr O Zr O O O O O O Zr Nd", "tags": "11111001100110100000000001110111011111111100100110011011011010110000000121211111112121121212121212212222112111111121222221222111221221112222122211111111111111111111111", "positions_angstrom": [[2.632, 9.544, 10.712], [7.592, 4.164, 11.321], [10.051, 3.456, 11.409], [2.672, 7.898, 10.593], [4.0, 10.313, 10.256], [8.188, 0.898, 6.652], [1.486, 5.811, 5.004], [4.631, 0.903, 13.917], [0.192, 7.762, 11.243], [5.612, 6.841, 7.0], [10.018, 4.666, 8.263], [8.403, 6.542, 10.715], [8.898, 9.58, 14.913], [2.063, 1.444, 7.624], [8.743, 9.105, 10.218], [3.98, 1.221, 5.675], [5.26, 0.381, 6.246], [0.76, 6.857, 7.319], [5.217, 0.581, 7.846], [10.128, 4.132, 5.756], [8.543, 2.496, 6.979], [6.962, 6.324, 7.799], [1.515, 7.2, 5.913], [6.756, 0.891, 5.84], [4.861, 9.972, 8.954], [1.521, 6.804, 10.923], [0.492, 2.179, 11.058], [8.843, 3.92, 12.34], [9.312, 0.175, 5.678], [2.294, 9.85, 12.227], [5.946, 6.16, 11.55], [1.638, 5.894, 12.238], [3.102, 7.544, 6.126], [0.016, 1.033, 12.06], [3.998, 1.948, 12.857], [6.769, 4.38, 19.537], [6.269, 9.439, 9.561], [3.012, 3.22, 12.543], [1.546, 10.155, 9.688], [0.23, 1.783, 9.46], [6.591, 5.485, 9.137], [5.113, 5.626, 12.817], [1.259, 4.335, 5.717], [4.125, 8.691, 8.261], [1.406, 5.821, 9.636], [7.865, 5.227, 6.933], [2.407, 1.551, 5.993], [8.67, 8.303, 12.753], [8.123, 8.254, 14.326], [0.943, 5.465, 8.14], [9.067, 4.085, 7.012], [7.728, 9.169, 8.953], [8.281, 3.053, 13.627], [0.387, 9.993, 7.543], [9.084, 7.886, 11.223], [2.16, 3.697, 13.86], [1.448, 0.438, 5.297], [9.337, 5.236, 13.187], [4.071, 4.478, 12.328], [7.754, 7.709, 8.231], [2.034, 2.745, 11.327], [8.077, 10.421, 7.998], [7.125, 5.556, 10.652], [4.907, 8.374, 14.107], [0.643, 8.482, 5.36], [5.111, 9.277, 5.921], [0.287, 9.986, 5.919], [4.492, 8.036, 6.804], [2.027, 2.975, 5.26], [0.948, 0.635, 8.544], [1.867, 4.512, 7.22], [4.176, 8.148, 15.585], [8.436, 9.756, 22.458], [0.619, 6.296, 20.002], [4.556, 9.749, 23.944], [8.737, 2.765, 20.303], [10.354, 1.062, 19.918], [5.353, 3.052, 18.001], [6.855, 7.999, 17.611], [0.928, 5.409, 14.036], [10.003, 1.508, 15.528], [4.289, 8.057, 19.934], [0.602, 0.994, 23.555], [4.68, 0.858, 19.797], [7.321, 1.007, 22.175], [2.388, 5.753, 15.616], [6.503, 8.408, 14.344], [5.853, 1.002, 23.569], [2.038, 6.084, 18.566], [3.194, 6.24, 22.464], [8.411, 6.875, 15.09], [1.747, 9.742, 23.982], [5.612, 6.524, 19.169], [4.556, 6.243, 23.946], [3.316, 6.155, 20.275], [1.748, 6.239, 23.983], [3.403, 9.795, 20.4], [7.001, 6.255, 23.996], [1.751, 2.74, 23.982], [10.088, 4.522, 15.507], [4.606, 4.499, 21.981], [0.604, 7.992, 23.56], [4.602, 0.997, 21.983], [0.603, 4.492, 23.558], [7.427, 2.784, 18.41], [9.4, 1.759, 18.11], [4.559, 2.751, 23.938], [8.948, 4.45, 18.198], [0.008, 3.174, 16.876], [2.018, 7.738, 15.93], [7.708, 3.101, 16.237], [7.403, 9.776, 18.619], [6.666, 1.126, 19.281], [4.743, 4.371, 19.528], [9.849, 1.006, 21.971], [3.837, 2.7, 20.252], [9.853, 8.0, 21.976], [4.606, 7.991, 21.986], [9.806, 9.755, 23.929], [5.852, 4.502, 23.571], [8.439, 6.255, 22.464], [0.95, 7.431, 17.553], [7.324, 8.003, 22.178], [7.002, 2.753, 23.991], [6.998, 9.753, 23.988], [8.587, 9.755, 20.301], [10.22, 4.296, 19.928], [7.754, 0.357, 16.851], [2.075, 0.992, 22.167], [9.807, 6.25, 23.937], [0.861, 2.697, 20.178], [8.437, 2.756, 22.46], [3.192, 9.743, 22.465], [5.76, 9.34, 19.65], [10.154, 8.189, 19.891], [8.572, 6.543, 20.209], [9.85, 4.504, 21.975], [2.079, 7.99, 22.174], [7.324, 4.508, 22.18], [2.075, 4.491, 22.169], [0.929, 0.485, 18.024], [9.809, 2.752, 23.931], [5.855, 7.999, 23.573], [3.192, 2.743, 22.46], [4.47, 9.817, 13.57], [0.704, 9.732, 20.245], [4.421, 7.042, 13.319], [3.95, 0.421, 18.033], [3.87, 1.273, 15.308], [5.212, 7.016, 17.089], [0.437, 9.764, 13.301], [9.927, 10.351, 16.793], [3.468, 7.747, 18.048], [0.994, 4.418, 18.227], [7.955, 4.908, 14.981], [6.209, 1.154, 14.157], [2.532, 0.708, 16.791], [9.288, 8.918, 18.101], [7.93, 1.488, 15.057], [6.534, 5.532, 16.676], [0.824, 7.431, 14.403], [6.078, 5.055, 14.015], [3.812, 5.141, 17.839], [1.961, 2.642, 16.612], [1.402, 9.765, 15.744], [7.566, 6.029, 18.61], [3.921, 3.759, 15.945]]}, "structure_after_r2SCAN": {"cell_angstrom": [10.5, 10.5, 29.0], "elements": "Si O O O O Si O Si O O O O O O O O Si O O O O Si Si O Si Si Si Si O O O O O O O O O Si O O O Si Si O O O Si O Si Si Si Si O O Si O O O O O O O Si Si O O Si Si O Si O O Hf O O O Hf O O Hf O Hf Hf Hf O O O Hf Hf Hf O O O O O O O O O O O Hf O Hf Hf O O O Hf Hf O Hf O Hf O O O O O Hf Hf O O O O O Hf O O O O Hf Hf O Hf O O O O O O O Hf Hf O O O O O Zr Nd Zr O O Zr O Zr O Zr O O O O O O Zr Nd", "tags": "11111001100110100000000001110111011111111100100110011011011010110000000121211111112121121212121212212222112111111121222221222111221221112222122211111111111111111111111", "positions_angstrom": [[2.623, 9.549, 10.722], [7.517, 4.152, 11.262], [9.979, 3.454, 11.37], [2.682, 7.902, 10.583], [4.001, 10.307, 10.264], [8.188, 0.898, 6.652], [1.486, 5.811, 5.004], [4.537, 0.96, 13.81], [0.187, 7.771, 11.192], [5.612, 6.841, 7.0], [10.018, 4.666, 8.263], [8.413, 6.504, 10.641], [8.813, 9.574, 14.795], [2.063, 1.444, 7.624], [8.742, 9.1, 10.194], [3.98, 1.221, 5.675], [5.26, 0.381, 6.246], [0.76, 6.857, 7.319], [5.217, 0.581, 7.846], [10.128, 4.132, 5.756], [8.543, 2.496, 6.979], [6.962, 6.324, 7.799], [1.515, 7.2, 5.913], [6.756, 0.891, 5.84], [4.861, 9.972, 8.954], [1.524, 6.816, 10.898], [0.424, 2.177, 11.029], [8.768, 3.929, 12.284], [9.312, 0.175, 5.678], [2.232, 9.824, 12.229], [5.97, 6.221, 11.548], [1.599, 5.896, 12.204], [3.102, 7.544, 6.126], [-0.059, 1.039, 12.031], [3.949, 1.998, 12.723], [6.569, 4.468, 19.436], [6.266, 9.432, 9.558], [2.964, 3.276, 12.439], [1.555, 10.165, 9.683], [0.186, 1.769, 9.432], [6.54, 5.49, 9.118], [5.024, 5.658, 12.727], [1.259, 4.335, 5.717], [4.125, 8.691, 8.261], [1.425, 5.821, 9.623], [7.865, 5.227, 6.933], [2.407, 1.551, 5.993], [8.652, 8.274, 12.676], [8.037, 8.247, 14.221], [0.943, 5.465, 8.14], [9.067, 4.085, 7.012], [7.722, 9.171, 8.942], [8.183, 3.088, 13.571], [0.387, 9.993, 7.543], [9.077, 7.851, 11.155], [2.16, 3.752, 13.787], [1.448, 0.438, 5.297], [9.239, 5.264, 13.108], [4.008, 4.53, 12.145], [7.754, 7.709, 8.231], [1.954, 2.776, 11.262], [8.077, 10.421, 7.998], [7.096, 5.565, 10.62], [4.822, 8.413, 13.976], [0.643, 8.482, 5.36], [5.111, 9.277, 5.921], [0.287, 9.986, 5.919], [4.492, 8.036, 6.804], [2.027, 2.975, 5.26], [0.948, 0.635, 8.544], [1.867, 4.512, 7.22], [4.08, 8.196, 15.447], [8.23, 9.852, 22.324], [0.433, 6.384, 19.857], [4.35, 9.845, 23.81], [8.526, 2.871, 20.179], [10.156, 1.132, 19.79], [5.166, 3.145, 17.875], [6.655, 8.054, 17.497], [0.829, 5.435, 13.976], [9.875, 1.524, 15.446], [4.093, 8.155, 19.788], [0.396, 1.091, 23.421], [4.491, 0.946, 19.66], [7.115, 1.103, 22.041], [2.277, 5.805, 15.536], [6.425, 8.415, 14.168], [5.647, 1.098, 23.434], [1.842, 6.152, 18.416], [2.988, 6.336, 22.33], [8.296, 6.886, 15.022], [1.541, 9.838, 23.848], [5.413, 6.599, 19.05], [4.35, 6.34, 23.812], [3.114, 6.249, 20.136], [1.542, 6.336, 23.849], [3.21, 9.886, 20.26], [6.795, 6.352, 23.862], [1.545, 2.837, 23.848], [9.966, 4.537, 15.424], [4.4, 4.596, 21.847], [0.398, 8.089, 23.425], [4.396, 1.093, 21.849], [0.397, 4.588, 23.424], [7.237, 2.881, 18.306], [9.206, 1.83, 18.014], [4.353, 2.848, 23.804], [8.757, 4.544, 18.088], [-0.142, 3.178, 16.785], [1.921, 7.804, 15.801], [7.569, 3.132, 16.15], [7.215, 9.838, 18.487], [6.476, 1.199, 19.114], [4.553, 4.469, 19.414], [9.643, 1.103, 21.837], [3.648, 2.788, 20.119], [9.647, 8.097, 21.842], [4.4, 8.088, 21.852], [9.6, 9.852, 23.795], [5.647, 4.598, 23.436], [8.233, 6.352, 22.33], [0.796, 7.513, 17.381], [7.118, 8.1, 22.044], [6.796, 2.849, 23.856], [6.793, 9.849, 23.854], [8.398, 9.863, 20.165], [10.023, 4.386, 19.803], [7.631, 0.355, 16.708], [1.869, 1.088, 22.033], [9.601, 6.346, 23.803], [0.647, 2.775, 20.063], [8.231, 2.852, 22.326], [2.986, 9.839, 22.331], [5.569, 9.431, 19.532], [9.968, 8.261, 19.778], [8.385, 6.62, 20.101], [9.645, 4.6, 21.841], [1.874, 8.087, 22.04], [7.118, 4.605, 22.046], [1.87, 4.588, 22.035], [0.752, 0.55, 17.86], [9.603, 2.848, 23.797], [5.649, 8.095, 23.439], [2.986, 2.84, 22.326], [4.416, 9.871, 13.464], [0.518, 9.809, 20.103], [4.317, 7.076, 13.2], [3.762, 0.51, 17.895], [3.75, 1.351, 15.181], [5.033, 7.035, 16.971], [0.316, 9.717, 13.2], [9.785, 10.323, 16.659], [3.287, 7.829, 17.885], [0.812, 4.476, 18.114], [7.818, 4.926, 14.924], [6.11, 1.205, 14.062], [2.367, 0.779, 16.63], [9.102, 8.95, 17.994], [7.818, 1.521, 14.964], [6.388, 5.562, 16.589], [0.71, 7.45, 14.292], [5.905, 5.047, 13.968], [3.638, 5.224, 17.719], [1.82, 2.715, 16.492], [1.265, 9.805, 15.57], [7.38, 6.11, 18.499], [3.757, 3.813, 15.868]]}, "notes_on_the_results": {"known_limit": "Where our DFT code holds a lanthanide's 4f shell in the core, it uses pslibrary's PAW files with an added f projector. That projector was set by agreement with VASP, so a repeat in VASP isn't wholly independent. "}, "run_times": ["melt and quench of 2 cells with the learned potential PET-MAD, 64 runs (167 atoms): 2,151 to 5,577 s each on 4 vCPUs (AMD EPYC, Intel Xeon).", "r²SCAN relaxation in our DFT code, 128 runs (167 atoms): 138 to 775 s each on 16 vCPUs (AMD EPYC, Intel Xeon).", "HSE06 single point in our DFT code, 4 runs (167 atoms): 468 to 963 s each on 16 vCPUs (AMD EPYC, Intel Xeon)."]}